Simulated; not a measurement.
{"formula": "YbAl2Cl8", "space_group": "I4_1/acd", "property": "phonon spectrum", "method": {"name": "harmonic phonons by finite displacements in r²SCAN+rVV10", "program": "Our DFT code for the forces and phonopy 4.13 for the interpolation, with our own scripts for the force constants and sums", "known_error": "In our tests of r²SCAN, 11 of 136 crystals with a measured structure had an imaginary mode, and in 7 crystals whose lowest mode was at 20i to 73i cm⁻¹, VASP's lay within 9 cm⁻¹ of it."}, "notes": ["The force constants are from frozen waves at 3 distinct wavevectors, on a superlattice that is at least 15 Å across.", "The LO–TO splitting is from Born charges and ε∞ found by perturbation theory in our DFT code with r²SCAN.", "The zone's boundary is listed only where a wave doubles the cell.", "The dispersion's lines are in the reciprocal axes of the conventional cell, and run from Γ up to the wave that doubles the primitive cell. A point with * is interpolated, which is least sure for the lowest branches, and can make a real mode imaginary. At ζ = 0 the longitudinal modes have their shift for that direction. Only the lowest and the highest modes are listed, and … stands for the rest.", "A negative frequency is an imaginary one.", "Wavevectors q are in the reciprocal axes of the conventional cell.", "The values leave out spin–orbit coupling.", "The remaining notes are on the crystal's structure and ground state.", "A real form can lie above another if it is made at high pressure or temperature. DFT can also misrank two forms, as r²SCAN puts rutile above anatase, and hcp Co above bcc.", "r²SCAN binds trivalent Yb too weakly, by about 0.6 eV for each Yb atom beyond its usual error, and divalent YbCl₂ by 0.4, in our tests against measurement.", "r²SCAN puts ytterbium's filled 4f states too high, so the real gap may be much wider than r²SCAN's.", "With spin–orbit coupling a gap in r²SCAN+rVV10 is usually too narrow, so it needn't be nearer the real one than the gap without."], "caution": "Some of these results are doubtful; see the notes after them.", "structure": {"origin_choice": 2, "cell": {"a": 11.254, "c": 19.434}, "sites": [["Yb", "8a", 0, 0.25, 0.375], ["Al", "16e", 0.0243, 0, 0.25], ["Cl", "32g", 0.0873, 0.0281, 0.8385], ["Cl", "32g", 0.0906, 0.1231, 0.0055]], "relaxed_in": "r²SCAN+rVV10", "starting_structure": "a calculated one from the Materials Project"}, "values": {"has_imaginary_modes": true, "most_imaginary_frequency_cm-1": -13, "most_imaginary_at": "q = (0, 0, 1)", "highest_frequency_cm-1": 555, "optical_frequencies_at_gamma_cm-1": [13, 13, 19, 26, 26, 32, 32, 34, 36, 40, 42, 42, 43, 43, 47, 49, 49, 52, 52, 53, 53, 57, 57, 58, 60, 60, 62, 62, 64, 67, 69, 73, 73, 74, 74, 77, 87, 90, 90, 96, 96, 96, 96, 100, 100, 101, 102, 102, 104, 108, 108, 109, 111, 111, 121, 124, 127, 130, 131, 131, 136, 137, 140, 140, 140, 160, 160, 163, 163, 166, 169, 171, 173, 173, 176, 179, 179, 181, 181, 182, 186, 192, 199, 200, 202, 202, 203, 203, 207, 207, 214, 214, 215, 215, 219, 220, 226, 351, 352, 352, 353, 353, 356, 356, 357, 473, 476, 476, 476, 479, 479, 482, 485, 485, 487, 487, 491, 492, 499, 504, 504, 518, 518, 523, 527, 527, 538, 539, 555], "frequencies_at_zone_boundary_cm-1": {"q = (0, 0, 1)": [-13, -13, 11, 11, 28, 28, 30, 30, 42, 42, 43, 43, 44, 44, 45, 45, 47, 47, 48, 48, 49, 49, 51, 51, 56, 56, 59, 59, 62, 62, 62, 62, 67, 67, 71, 71, 72, 72, 83, 83, 89, 89, 91, 91, 96, 96, 100, 100, 101, 101, 106, 106, 109, 109, 109, 109, 120, 120, 123, 123, 131, 131, 133, 133, 138, 138, 139, 139, 157, 157, 165, 165, 170, 170, 173, 173, 179, 179, 181, 181, 181, 181, 182, 182, 197, 197, 199, 199, 199, 199, 207, 207, 208, 208, 219, 219, 220, 220, 222, 222, 352, 352, 352, 352, 355, 355, 356, 356, 474, 474, 479, 479, 482, 482, 485, 485, 486, 486, 493, 493, 497, 497, 507, 507, 517, 517, 525, 525, 536, 536, 548, 548], "q = (1/2, 1/2, 0)": [13, 13, 17, 17, 24, 24, 24, 24, 28, 28, 39, 39, 40, 40, 45, 45, 51, 51, 51, 51, 53, 53, 56, 56, 59, 59, 61, 61, 61, 61, 65, 65, 72, 72, 73, 73, 76, 76, 77, 77, 83, 83, 83, 83, 95, 95, 97, 97, 100, 100, 104, 104, 111, 111, 115, 115, 119, 119, 122, 122, 133, 133, 133, 133, 139, 139, 139, 139, 165, 165, 166, 166, 169, 169, 170, 170, 174, 174, 176, 176, 181, 181, 185, 185, 197, 197, 201, 201, 201, 201, 206, 206, 210, 210, 216, 216, 220, 220, 225, 225, 352, 352, 353, 353, 354, 354, 355, 355, 474, 474, 478, 478, 480, 480, 485, 485, 487, 487, 494, 494, 495, 495, 500, 500, 526, 526, 526, 526, 542, 542, 543, 543]}, "dispersion_cm-1": {"(ζ, 0, 0)": {"ζ = 0": [0, 0, 0, 13, 14, 19, 26, 26, 32, 32, 34, 36, 40, 42, 42, 43, 43, 47, 49, 49, 52, 52, "…", 527, 527, 538, 539, 543, 555], "ζ = 1/2*": [-4, -3, 21, 23, 27, 29, 29, 31, 32, 33, 35, 38, 39, 39, 44, "…", 530, 532, 543, 545, 548], "ζ = 1": [-13, -13, 11, 11, 28, 28, 30, 30, 42, 42, 43, 43, 44, 44, 45, 45, 47, 47, 48, 48, 49, 49, 51, 51, 56, 56, 59, 59, 62, 62, "…", 507, 507, 517, 517, 525, 525, 536, 536, 548, 548]}, "(ζ, ζ, 0)": {"ζ = 0": [0, 0, 0, 13, 14, 19, 26, 26, 32, 32, 34, 36, 40, 42, 42, 43, 43, 47, 49, 49, 52, 52, "…", 527, 527, 538, 539, 543, 555], "ζ = 1/4*": [8, 11, 13, 21, 24, 25, 26, 26, 29, 31, 33, 36, 40, 42, 44, "…", 531, 534, 541, 543, 552], "ζ = 1/2": [13, 13, 17, 17, 23, 23, 24, 24, 28, 28, 39, 39, 40, 40, 45, 45, 51, 51, 51, 51, 53, 53, 56, 56, 59, 59, 61, 61, 61, 61, "…", 500, 500, 526, 526, 526, 526, 542, 542, 543, 543]}, "(0, 0, ζ)": {"ζ = 0": [0, 0, 0, 13, 13, 19, 26, 26, 32, 32, 34, 36, 42, 42, 43, 43, 47, 48, 49, 49, 52, 52, 53, 53, 57, "…", 527, 527, 534, 538, 539, 555], "ζ = 1/2*": [8, 8, 12, 12, 22, 22, 24, 28, 31, 31, 39, 40, 42, 42, 46, 46, 48, 48, 49, 50, 51, 51, 54, "…", 526, 526, 534, 538, 541, 553], "ζ = 1": [-13, -13, 11, 11, 28, 28, 30, 30, 42, 42, 43, 43, 44, 44, 45, 45, 47, 47, 48, 48, 49, 49, 51, 51, 56, 56, 59, 59, 62, 62, "…", 507, 507, 517, 517, 525, 525, 536, 536, 548, 548]}}, "density_of_states": {"bin_width_cm-1": 40, "percent_of_modes": [9, 20, 14, 8, 14, 10, 0, 0, 6, 0, 0, 4, 9, 6], "percent_imaginary": 0.3}, "mean_frequency_cm-1": null, "zero_point_energy_meV_per_atom": null, "vibrational_entropy_J_per_K_mol_atoms": null, "isochoric_heat_capacity_J_per_K_mol_atoms": null}, "ground_state": {"method": "r²SCAN+rVV10", "program": "our DFT code", "energy_above_hull_meV_per_atom": 28, "magnetic_order": "none"}, "notes_on_the_results": {"notes": ["There are imaginary modes at 1 of the 3 wavevectors that were calculated. The lowest calculated mode is 13i cm⁻¹ at the zone-boundary point q = (0, 0, 1). It has 81% of its kinetic energy on Cl and 14% on Yb. Cl moves furthest. So the crystal would probably distort at 0 K, unless zero-point motion prevents it. Heat can make such a structure stable, which harmonic phonons can't show.", "The optical frequencies at Γ are without the shift of the longitudinal modes, which takes none above the highest.", "The sums over the modes don't count as values, since they need every mode to be real. With every imaginary mode, which is 0.3% of all, taken as a real one of the same size, the sums over the zone give a mean frequency of 198 cm⁻¹, a zero-point energy of 36.8 meV per atom, and at 298 K an entropy of 37.2 and a heat capacity of 22.3 J/(K·mol of atoms). The lowest gap in the spectrum runs from 142 to 157 cm⁻¹.", "The remaining notes are on the crystal's structure and ground state.", "Another structure of this formula, one built by analogy with a form of EuAl₂Cl₈, in space group P2/c, lies 9 meV per atom below the crystal.", "The ground state's band edges weren't searched for again with spin–orbit coupling, so its gap with that may be too wide."]}, "run_times": {"this_property": ["Our DFT code, r²SCAN+rVV10 single point, 45 runs: from 29 s (44 atoms, 32 k-points) to 1.9 min (88 atoms, 16 k-points) on 16 vCPUs, summing to 58 min.", "Our DFT code, r²SCAN DFPT permittivity and Born charges with their ground state (44 atoms, 16 k-points, 16-point k-mesh for the field's response in a reduced basis): 18 min on 16 vCPUs (AMD EPYC).", "phonopy, phonon spectrum and thermal properties from given force constants (44 atoms): 15 s on 4 vCPUs (Intel Xeon).", "phonopy, phonon density of states from given force constants (44 atoms): 3 s on 4 vCPUs (Intel Xeon).", "phonopy, phonon dispersion from given force constants (44 atoms): 3 s on 4 vCPUs (Intel Xeon).", "Together these used 20 vCPU-hours."]}}